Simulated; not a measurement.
{"step": "CHOH* → HCO* + H*", "face": "NiSi₂(111)", "about": "Part of a network of reactions for the thermal atomic layer deposition of NiSi2 on itself. The slab was cut from the crystal at rev-vdW-DF2's lattice (a = 5.437 Å), and is 10.9 Å thick, with its lowest 50% of atoms held and Si outermost. In rev-vdW-DF2 it had the lowest surface energy of 18 endings of 9 low-index faces that aren't polar, each in its smallest cell, at chemical potentials midway between those of the film's equilibria with its two neighbouring solids. In rev-vdW-DF2's tests of this slab with Cl, CO and an adatom, a finer k-mesh than the energies' moved an energy of adsorption by up to 0.02 eV (2.5%), a wider cell (where the site was the same) by 0.009 eV (1.1%), and more held layers by 0.01 eV (1.2%), where the percentages are of those energies' mean size.", "method": "Plane-wave PAW DFT in our DFT code. rev-vdW-DF2 made the structures and vibrations, from starts that learned potentials proposed, and r²SCAN+rVV10, optB88-vdW and RPBE are single points on those structures. optB88-vdW is close kin to rev-vdW-DF2, so their agreement shows little, and RPBE has no dispersion, so it binds large fragments too weakly. A star marks what is adsorbed. Each fragment is alone in its cell on a clean face, where a film that grows is crowded and rough. Energies are electronic, with no zero-point energy unless they say so. The slab is Ni36Si72, with its lowest 54 atoms held, in a cell of 1.15 nm² by 27.5 Å, with a dipole correction. Its k-mesh is 2×2 shifted for structures and 3×3 shifted for energies, which are extrapolated from a Gaussian smearing of 0.2 eV. Each energy had a search for lower electronic states. rev-vdW-DF2's also tested for a magnet, and the other methods have spin only where it found one. Wavenumbers are with the slab held still, so by the reduced mass the stretch of a bond to one of its atoms is too low, by up to about half where that atom is much the lighter. Reactants and products are each at their lowest found, and apart, from runs that aren't among those timed here. Atoms count as bonded within 1.22 times the sum of their covalent radii plus 0.1 Å, and hollows of different stacking aren't told apart.", "search": "The learned potential PET-MAD began 18 scans and 40 guesses with the bonds half made, and refined the lowest, which it also tried at 24 other places. Another learned potential climbed from 32 copies of the lowest tops. DFT tried 3 of the lowest paths, and a lower one may exist. Moves between sites and conformers are taken to be faster than the step. One calculator jumped between all these structures, which is the likely cause of any warning on its trajectory's energy.", "known_errors": ["Against 15 barriers of small molecules on Ru, Rh, Ir and NiAl, derived from measurements (three are those of functionals that match molecular beams, one of them RPBE), the mean absolute error was 0.41 eV (46% of the mean size) in rev-vdW-DF2, 0.50 (55%) in r²SCAN+rVV10, 0.35 (39%) in optB88-vdW and 0.16 (18%) in RPBE. On average rev-vdW-DF2 put the 7 from the gas 0.56 eV (77%) too low, the 5 splittings on the surface 0.29 eV (31%) too low and the 3 recombinations 0.28 eV (22%) too high. In rev-vdW-DF2, 29 differences between them of over 0.2 eV (0.87 on average) were 58% off, and 86% had the right sign. So rev-vdW-DF2 missed our pass mark (0.2 eV and 25%, with differences under 50% off and 85% right in sign). RPBE met it. Trends between faces are barely tested. No measured case had a halogen, a precursor or a large ligand, or was on Mo or a silicide.", "A random 162 steps were searched again on PET-MAD alone, about three times as hard and from another seed. In rev-vdW-DF2 its top was over 0.1 eV lower (about 14% of a typical barrier) in 24, and that much higher in 11. Only 10 of the lower ones were converged saddles that lead to the products, and those were at most 0.5 eV lower.", "As a test of the program alone, VASP made r²SCAN+rVV10 single points on the same structures for 1099 steps of smaller fragments without spin. Its barriers differed from our DFT code's by a mean 0.004 eV (0.6% of their mean size), and by at most 0.03."], "outcome": "The top is a saddle that was converged on DFT's forces, with a negative curvature along its mode. DFT relaxations from its two sides gave the structures before and after it. Those could stop at 0.05 eV/Å, so either may be a shelf and no true minimum.", "top_above_the_reactants_eV": {"rev-vdW-DF2": 0.43, "r²SCAN+rVV10": 0.46, "optB88-vdW": 0.42, "RPBE": 0.4, "range": "0.06 eV, 14% of their mean size (0.04 eV without RPBE)"}, "reaction_energy_eV": {"rev-vdW-DF2": -0.53, "r²SCAN+rVV10": -0.59, "optB88-vdW": -0.59, "RPBE": -0.44, "range": "0.15 eV, 28% of their mean size (0.06 eV without RPBE)", "signs": "agree"}, "rates": {"about": "By transition-state theory, at kT/h over the highest in free energy of the top and the two sides, with no tunnelling, diffusion or count of equivalent paths. Where two fragments meet, a constant is per site, and is to be multiplied by both coverages. The adsorbate's atoms vibrate harmonically on a rigid slab, with imaginary modes and those under 50 cm⁻¹ raised to that, which understates the entropy of what is loosely bound.", "°C": [200, 300, 400], "forward": {"rev-vdW-DF2_zero_point_change_to_the_top_eV": -0.19, "rev-vdW-DF2_prefactor_over_the_top_at_300_°C_per_s": "6.8e+12", "log10_rate_constant_per_s": {"rev-vdW-DF2": [10.3, 10.8, 11.1], "r²SCAN+rVV10": [10.0, 10.5, 10.9], "optB88-vdW": [10.4, 10.9, 11.2], "RPBE": [10.6, 11.0, 11.4], "range": [0.6, 0.5, 0.5], "range_without_RPBE": [0.4, 0.4, 0.3]}}, "backward": {"rev-vdW-DF2_zero_point_change_to_the_top_eV": -0.08, "rev-vdW-DF2_prefactor_over_the_top_at_300_°C_per_s": "4.4e+13", "log10_rate_constant_per_s": {"rev-vdW-DF2": [4.2, 5.9, 7.1], "r²SCAN+rVV10": [3.3, 5.2, 6.5], "optB88-vdW": [3.7, 5.5, 6.8], "RPBE": [5.5, 7.0, 8.0], "range": [2.2, 1.8, 1.5], "range_without_RPBE": [0.9, 0.7, 0.6]}}}, "in_rev-vdW-DF2": {"apart": {"CHOH*": "C to 1 Si", "HCO*": "C to 1 Ni and 1 Si; O to 1 Si", "H*": "H to 1 Si"}, "along_the_path": {"before": {"eV_against_the_top_on_the_structures_mesh": -0.46, "parting_O3–H4_Å": 0.99, "bonded": "C to 1 Si"}, "top": {"eV_against_the_top_on_the_structures_mesh": 0.0, "parting_O3–H4_Å": 1.26, "bonded": "C to 1 Si; H to 1 Si"}, "after": {"eV_against_the_top_on_the_structures_mesh": -0.73, "parting_O3–H4_Å": 3.0, "bonded": "C to 1 Si; H to 1 Si"}}, "at_the_top": {"bonds_to_the_slab_Å": {"C1–Si(s)": [1.89], "H4–Si(s)": [1.76]}, "own_bonds_Å": {"C1–H2": 1.11, "C1–O3": 1.28, "O3–H4": 1.26}, "bader_charge_e": -0.73, "bader_charges_e": {"C1": 0.08, "H2": 0.05, "O3": -1.03, "H4": 0.17}, "work_function_eV": {"clean": 4.74, "with_it": 4.91}, "largest_move_of_a_slab_atom_Å": 0.14, "wavenumbers_cm-1": "1219i 63 151 265 393 551 687 786 1137 1262 1416 2869", "structure_Å": "C1 0.00 0.00 1.69; H2 -0.50 0.83 2.23; O3 1.01 -0.53 2.27; H4 2.02 -0.65 1.53; Si(s) -0.76 -0.51 0.04; Si(s) 3.00 -0.52 0.07"}}, "run_times": ["a search for a fragment's poses with the learned potential PET-MAD (112 atoms): 293 s on 16 vCPUs (AMD EPYC).", "a search for a step's saddles with the learned potential PET-MAD (112 atoms): 1,733 s on 16 vCPUs (AMD EPYC).", "rev-vdW-DF2 search for a saddle and its ends in our DFT code, with the learned potential PET-MAD choosing the steps, 2 runs (112 atoms): 849 to 1,196 s each on 16 vCPUs (AMD EPYC, Intel Xeon).", "rev-vdW-DF2 relaxation of a slab in our DFT code (108 atoms): 33 s on 16 vCPUs (AMD EPYC).", "rev-vdW-DF2 single point on a slab in our DFT code, with a search for lower electronic states, 3 runs (108 to 112 atoms): 26 to 506 s each on 16 vCPUs (AMD EPYC).", "r²SCAN+rVV10 single point on a slab in our DFT code, with a search for lower electronic states, 2 runs (108 to 112 atoms): 128 to 360 s each on 16 vCPUs (AMD EPYC, Intel Xeon).", "optB88-vdW single point on a slab in our DFT code, with a search for lower electronic states, 2 runs (108 to 112 atoms): 47 to 80 s each on 16 vCPUs (AMD EPYC).", "RPBE single point on a slab in our DFT code, with a search for lower electronic states, 2 runs (108 to 112 atoms): 41 to 45 s each on 16 vCPUs (AMD EPYC).", "searches for saddles and their ends with a learned potential, and not DFT (112 atoms): 9 s on one shared H100.", "rev-vdW-DF2 force constants of an adsorbate by finite differences in our DFT code (112 atoms): 560 s on 16 vCPUs (AMD EPYC)."]}